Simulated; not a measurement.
{"series": "In adatoms on faces of Pd", "what_changes": "the face", "about": "These values are gathered from the members' own records, and the series may have further members that aren't given here. A pair of members is compared in the methods that have both. The methods disagree on it if two put it in opposite orders, each by more than any stated margin, and it's otherwise too close to tell if one is within that margin. Signs are counted likewise. A percentage is null where the mean size is within the margin. Agreement between methods doesn't show that they're right.", "quantities": [{"quantity": "barrier for hopping, in the easiest direction, in eV", "methods_and_checks": ["Plane-wave PAW in the DFT code. Sites and paths were searched on a learned potential that was corrected to each member's first method, and were converged in every semilocal one, while any hybrid's values are single points. A barrier for hopping is the highest saddle on the lowest route that was found from the adatom's lowest site to a copy of it, less that site's energy. On flat faces, mostly of metals, r²SCAN+rVV10's barriers have a median error of 26% against 87 measurements, which misses our mark of 20%."], "members": [{"member": "Pd(100)", "note": "Its own record lists a doubt.", "PBEsol": 0.665, "r²SCAN+rVV10": 0.643, "RPBE": 0.49}, {"member": "Pd(111)", "note": "Its own record lists a doubt.", "PBEsol": 0.104, "r²SCAN+rVV10": 0.105, "RPBE": 0.084}], "agreement": {"margin": 0.02, "all methods": {"on_each_member's_sign": {"agree": 2, "disagree": 0}, "on_each_pair's_order": {"agree": 1, "disagree": 0}}, "r²SCAN+rVV10 against PBEsol": {"on_each_member's_sign": {"agree": 2, "disagree": 0}, "on_each_pair's_order": {"agree": 1, "disagree": 0}, "mean_difference": -0.0105, "mean_absolute_difference_as_percent_of_the_mean_size": 3.0, "mean_absolute_difference_in_changes_between_members_as_percent_of_their_mean_size": 4.1}, "RPBE against PBEsol": {"on_each_member's_sign": {"agree": 2, "disagree": 0}, "on_each_pair's_order": {"agree": 1, "disagree": 0}, "mean_difference": -0.0975, "mean_absolute_difference_as_percent_of_the_mean_size": 25.4, "mean_absolute_difference_in_changes_between_members_as_percent_of_their_mean_size": 27.6}}}, {"quantity": "adsorption energy, in eV", "methods_and_checks": ["Plane-wave PAW in the DFT code. Sites and paths were searched on a learned potential that was corrected to each member's first method, and were converged in every semilocal one, while any hybrid's values are single points. An adsorption energy is from the clean slab and the free atom, and is negative where the atom binds. Against 26 measured adsorption energies of metal atoms, nearly all on metals, r²SCAN+rVV10's median error is 26% (0.53 eV; always guessing the measured median gives 15%), and it binds too strongly in 21. That misses our mark of 10%."], "members": [{"member": "Pd(100)", "note": "Its own record lists a doubt.", "PBEsol": -4.447, "r²SCAN+rVV10": -4.414, "RPBE": -3.423}, {"member": "Pd(111)", "note": "Its own record lists a doubt.", "PBEsol": -4.086, "r²SCAN+rVV10": -4.03, "RPBE": -3.165}], "agreement": {"margin": 0.02, "all methods": {"on_each_member's_sign": {"agree": 2, "disagree": 0}, "on_each_pair's_order": {"agree": 1, "disagree": 0}}, "r²SCAN+rVV10 against PBEsol": {"on_each_member's_sign": {"agree": 2, "disagree": 0}, "on_each_pair's_order": {"agree": 1, "disagree": 0}, "mean_difference": 0.0445, "mean_absolute_difference_as_percent_of_the_mean_size": 1.0, "mean_absolute_difference_in_changes_between_members_as_percent_of_their_mean_size": 6.4}, "RPBE against PBEsol": {"on_each_member's_sign": {"agree": 2, "disagree": 0}, "on_each_pair's_order": {"agree": 1, "disagree": 0}, "mean_difference": 0.973, "mean_absolute_difference_as_percent_of_the_mean_size": 22.8, "mean_absolute_difference_in_changes_between_members_as_percent_of_their_mean_size": 28.5}}}]}